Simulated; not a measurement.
{"formula": "Rb2TaI2Br4", "space_group": "Fmmm", "property": "Bader charges", "method": {"name": "r²SCAN+rVV10, with Bader's analysis of the density", "program": "our DFT code", "known_error": "In our tests on over 100 crystals, our DFT code's and VASP's mean charges of an element differed by 0.01 e in the median, and by about 0.3 e at most, in perchlorates, where our DFT code's match a calculation with all the electrons."}, "notes": ["Sites are numbered by element in the order of the structure's list, and are given only where an element's atoms differ by 0.05 e or more.", "A Bader charge is not an oxidation state: in a salt it's usually smaller, and in an alloy it also counts how the atoms share the space.", "Our own script averages the atoms' charges, and gives any maximum of the density on a bond between two like atoms of a non-metal or metalloid to those atoms.", "The values leave out spin–orbit coupling.", "The remaining notes are on the crystal's structure and ground state.", "Without a U, the gap in r²SCAN+rVV10 of a compound with moments on an open d shell can be several times too narrow.", "The magnetic orders were compared without spin–orbit coupling, which is strong on Ta, and can change which is lowest.", "r²SCAN+rVV10 can choose the wrong magnetic order, or give one to a crystal that really has none."], "structure": {"cell": {"a": 10.167, "b": 11.055, "c": 11.286}, "sites": [["Rb", "8f", 0.25, 0.25, 0.25], ["Ta", "4a", 0, 0, 0], ["I", "8i", 0, 0, 0.2495], ["Br", "8g", 0.2476, 0, 0], ["Br", "8h", 0, 0.2348, 0]], "relaxed_in": "r²SCAN+rVV10", "starting_structure": "a calculated one, made by putting other elements into a structure from the Materials Project or the Crystallography Open Database and relaxing it with the learned potential PET-OMat"}, "values": {"mean_charges_e": {"Rb": 0.86, "Ta": 1.96, "I": -0.58, "Br": -0.63}, "charges_of_unlike_sites_e": {"Br1": -0.6, "Br2": -0.66}, "mean_basin_volumes_Å3": {"Rb": 29.6, "Ta": 14.1, "I": 46.2, "Br": 37.8}}, "ground_state": {"method": "r²SCAN+rVV10", "program": "our DFT code", "energy_above_hull_meV_per_atom": 3, "magnetic_order": "antiferromagnetic"}, "run_times": {"this_property": ["Our DFT code, r²SCAN+rVV10 single point with Bader charges (18 atoms, 64 k-points, spin-polarised): 42 s on 16 vCPUs (Intel Xeon)."]}}